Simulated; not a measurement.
{"formula": "RbV5S8", "space_group": "Cm", "property": "lattice thermal conductivity", "of": {"temperature_K": 600}, "method": {"name": "the phonons' Boltzmann equation with three-phonon, four-phonon and isotope scattering but none by spins, and wave-like tunnelling between branches, on forces from r²SCAN", "program": "The DFT code, phono3py 4.13 and FourPhonon 1.3, with our own scripts for the force constants", "known_error": "In our test of r²SCAN near 300 K on 44 crystals that are bonded in three dimensions, it lay typically 13% above single crystals' measured values and 50% above polycrystals', and one in ten was off by a factor of 2. None of those was a metal or a magnet, or held hydrogen."}, "notes": ["The crystal is taken as perfectly ordered, and any mixing of its elements on one kind of site, as in a solid solution, would usually lower the conductivity, and greatly if their masses differ widely.", "The conductivity is a mean over directions, for the perfect lattice as it is at 0 K, whether or not that survives to this temperature.", "The force constants were fitted to the forces in 142 randomly displaced supercells, without the long-range forces of Born charges, for which the crystal's gap in r²SCAN is too narrow.", "The forces are those of the ferrimagnetic state that was calculated, at 0 K. Heat that the spins carry is left out, and so is their scattering of phonons. That scattering would lower the lattice's part, above all where the spins are disordered. In our test at 300 K, MnF₂, MnO and MnTe, and NiO and Fe₂O₃ with a U, came out at 0.7 to 1.4 times their measured conductivities, but Cr₂O₃ at 3.4 times.", "The strongest bonds set the cubic forces' share, which says little of a loosely held atom.", "The carriers' medians are weighted by the heat that each mode carries, and that of the free path needn't be the product of the other two. These medians follow whichever modes still carry the heat, so more scattering can raise them.", "The carriers' speed along a direction is only its part that way, and the figures that name no direction are of the mean.", "Branches are counted from the lowest at each wavevector.", "The phonons' mesh has 630 wavevectors, and a listed mode's share of the heat is that of all its equivalent wavevectors together. The modes nearest Γ also stand for the longer waves that the mesh misses, so their shares, and those of the lowest frequencies, depend on the mesh.", "Tunnelling between branches is in the conductivity, and is left out of the shares of the heat and of the medians.", "An element's sites are numbered in the order in which the structure lists them.", "The heat capacity and the diffusivity too are the vibrations' alone.", "Wavevectors q are in the reciprocal axes of the conventional cell.", "The remaining notes are on the crystal's structure and ground state.", "r²SCAN can choose the wrong magnetic order, or give one to a crystal that really has none."], "caution": "The crystal's structure or ground state is in some doubt; see the notes after the results.", "structure": {"cell": {"a": 17.731, "b": 3.512, "c": 8.651, "beta": 105.04}, "sites": [["Rb", "2a", 0, 0, 0], ["V", "2a", 0.1527, 0, 0.4888], ["V", "2a", 0.214, 0, 0.856], ["V", "2a", 0.508, 0, 0.498], ["V", "2a", 0.7913, 0, 0.1542], ["V", "2a", 0.8438, 0, 0.5225], ["S", "2a", 0.0764, 0, 0.6681], ["S", "2a", 0.2606, 0, 0.3424], ["S", "2a", 0.3387, 0, 0.0165], ["S", "2a", 0.4163, 0, 0.6743], ["S", "2a", 0.5883, 0, 0.3219], ["S", "2a", 0.666, 0, 0.9922], ["S", "2a", 0.7388, 0, 0.6644], ["S", "2a", 0.9263, 0, 0.3445]], "relaxed_in": "r²SCAN", "starting_structure": "a calculated one from the Materials Project"}, "values": {"conductivity_W_per_m_K": 2.1, "conductivity_by_axis_W_per_m_K": {"a": 1.5, "b": 3.3, "c": 1.4}, "principal_conductivities_W_per_m_K": [1.3, 1.6, 3.3], "isotopically_pure_conductivity_W_per_m_K": 2.1, "conductivity_in_100_nm_grains_W_per_m_K": 1.7, "conductivity_by_axis_within_one_100_nm_grain_W_per_m_K": {"a": 1.1, "b": 2.8, "c": 1.0}, "frequency_below_which_heat_is_carried_in_100_nm_grains_cm-1": {"50%": 67, "90%": 170}, "percent_of_heat_by_the_lowest_three_branches_in_100_nm_grains": 56, "lattice_thermal_diffusivity_mm2_per_s": 0.95, "isochoric_heat_capacity_MJ_per_m3_K": 2.16, "heat_carriers": {"median_free_path_nm": 18, "median_speed_km_per_s": 2.9, "median_lifetime_ps": 5.6, "percent_of_heat_capacity_that_carries_half_the_heat": 0.77}, "heat_carriers_along_the_best_direction": {"median_speed_km_per_s": 2.0, "median_lifetime_ps": 3.5, "percent_of_heat_capacity_that_carries_half_the_heat": 1.6}, "heat_carriers_along_the_worst_direction": {"median_speed_km_per_s": 2.3, "median_lifetime_ps": 9.0, "percent_of_heat_capacity_that_carries_half_the_heat": 0.18}, "frequency_below_which_heat_is_carried_cm-1": {"50%": 54, "90%": 149}, "percent_of_heat_by_frequency_cm-1": {"0 to 40": 32, "40 to 60": 22, "60 to 80": 10, "80 to 100": 12, "100 to 120": 8, "120 to 140": 5, "140 to 160": 2, "160 to 180": 3, "180 to 200": 3, "over 200": 4}, "percent_of_heat_by_branch": {"1": 22, "2": 19, "3": 23, "4": 4, "5": 5, "6": 6, "7 to 42": 21}, "modes_that_carry_the_most_heat": [{"branch": 3, "at": "q = (0, 1/15, 0)", "equivalent_wavevectors": 2, "frequency_cm-1": 39, "speed_km_per_s": 5.8, "lifetime_ps": 18, "percent_of_heat": 3.3}, {"branch": 3, "at": "q = (0, 0, 1/7)", "equivalent_wavevectors": 2, "frequency_cm-1": 31, "speed_km_per_s": 5.5, "lifetime_ps": 21, "percent_of_heat": 2.9}, {"branch": 3, "at": "q = (1/3, 0, 0)", "equivalent_wavevectors": 2, "frequency_cm-1": 35, "speed_km_per_s": 5.2, "lifetime_ps": 17, "percent_of_heat": 2.4}, {"branch": 3, "at": "q = (1/3, 1/15, 0)", "equivalent_wavevectors": 4, "frequency_cm-1": 52, "speed_km_per_s": 5.2, "lifetime_ps": 8.2, "percent_of_heat": 2.0}, {"branch": 2, "at": "q = (0, 1/15, 1/7)", "equivalent_wavevectors": 4, "frequency_cm-1": 30, "speed_km_per_s": 3.3, "lifetime_ps": 20, "percent_of_heat": 1.9}, {"branch": 3, "at": "q = (1/3, 0, −1/7)", "equivalent_wavevectors": 2, "frequency_cm-1": 38, "speed_km_per_s": 5.0, "lifetime_ps": 14, "percent_of_heat": 1.7}, {"branch": 3, "at": "q = (1/3, 1/15, −1/7)", "equivalent_wavevectors": 4, "frequency_cm-1": 51, "speed_km_per_s": 4.9, "lifetime_ps": 8.2, "percent_of_heat": 1.7}, {"branch": 1, "at": "q = (0, 1/15, 1/7)", "equivalent_wavevectors": 4, "frequency_cm-1": 26, "speed_km_per_s": 3.2, "lifetime_ps": 17, "percent_of_heat": 1.5}], "heat_capacity_weighted_anharmonic_linewidth_percent_of_frequency": 3.0, "cubic_forces_at_classical_thermal_displacements_percent_of_harmonic": 24, "four_phonon_percent_of_heat_carrying_phonons_scattering": 15, "tunnelling_percent_of_conductivity": 12}, "ground_state": {"method": "r²SCAN", "program": "dft", "energy_above_hull_meV_per_atom": 0, "magnetic_order": "ferrimagnetic", "kind_of_order_is_decided_in_this_method": false}, "notes_on_the_results": {"notes": ["The direction of the lowest principal value lies 21° from c.", "The conductivity would be 19% higher without four-phonon scattering, and 1% lower in the relaxation-time approximation.", "Our own correction for the longest sound waves, which phono3py's mesh samples poorly, gives 12% of the conductivity.", "The grains' walls are taken to scatter every phonon. The conductivity in grains includes 0.24 W/(m K) of tunnelling, which was calculated again with the walls' scattering added to the modes' widths. The values by axis within one grain include tunnelling.", "Tunnelling isn't calculated again for the mean values without four-phonon scattering and with one isotope of each element, but is held at 0.24 W/(m K).", "By the fitted force constants, the lowest optical mode at Γ is 72 cm⁻¹, moving the atoms mostly along a, with 68% of its kinetic energy on Rb, 16% on V and 15% on S; and the lowest mode of the waves that double the cell, at q = (0, 0, 1/2), is 47 cm⁻¹, moving the atoms mostly along a, with 52% of its kinetic energy on S (11% on S5) and 48% on V (15% on V3 and 15% on V1). A mode can be low because its atoms are heavy, so these shares needn't show which atom is held most loosely.", "A separate calculation of its harmonic spectrum, by frozen waves, found no imaginary mode at its own wavevectors.", "The remaining notes are on the crystal's structure and ground state.", "The crystal's relaxation began in space group C2/m with 14 atoms in the primitive cell, and didn't keep that symmetry.", "The magnetic order is undecided, since the order that was lowest in rougher runs has no final run on this structure.", "The pattern of the opposed spins is in doubt, since the order that was lowest in rougher runs seems to lack a change of structure by which the ground state gained.", "Against the structure on which the magnetic orders were first compared, the lowest one's relaxation shifts atoms by up to 0.13 Å.", "Calculated moments can open a gap as narrow as this crystal's in one that is really a metal, as r²SCAN's do in TaSe₂, though a real gap may also be wider."]}, "run_times": {"this_property": ["Drawing of randomly displaced supercells: 2 s on 4 vCPUs (AMD EPYC).", "r²SCAN single point, 146 runs (spin-polarised): from 31 s (42 atoms, 21 k-points) to 3.5 min (70 atoms, 32 k-points) on 16 vCPUs, summing to 3.6 h.", "phono3py and FourPhonon, phonon Boltzmann transport with three-phonon scattering and randomly sampled four-phonon processes, after a fit of force constants to given forces (14 atoms, 630 three-phonon q-points): 14 min on 16 vCPUs (AMD EPYC).", "Together these used 61 vCPU-hours."]}}